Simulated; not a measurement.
{"step": "cyclo[C(CHCH2)CH(O)CHCHCH]* + O* → cyclo[C(CHCH)CH(O)CHCHCH]* + OH*", "face": "Rh(100)", "about": "Part of a network of reactions for the thermal atomic layer deposition of Rh on itself. The slab was cut from the crystal at rev-vdW-DF2's lattice (a = 3.811 Å), and is 7.6 Å thick, with its lowest 60% of atoms held. In rev-vdW-DF2 its surface energy is 14% above that of the lowest face that was tried, (111). In rev-vdW-DF2's tests of this slab with Cl, CO and an adatom, a finer k-mesh than the energies' moved an energy of adsorption by up to 0.01 eV (0.6%), a wider cell (where the site was the same) by 0.007 eV (0.4%), and more held layers by 0.02 eV (1.1%), where the percentages are of those energies' mean size.", "method": "Plane-wave PAW DFT in our DFT code. rev-vdW-DF2 made the structures and vibrations, from starts that learned potentials proposed, and r²SCAN+rVV10, optB88-vdW and RPBE are single points on those structures. optB88-vdW is close kin to rev-vdW-DF2, so their agreement shows little, and RPBE has no dispersion, so it binds large fragments too weakly. A star marks what is adsorbed. Each fragment is alone in its cell on a clean face, where a film that grows is crowded and rough. Energies are electronic, with no zero-point energy unless they say so. The slab is Rh80, with its lowest 48 atoms held, in a cell of 1.16 nm² by 25 Å, with a dipole correction. Its k-mesh is 2×2 shifted for structures and 3×3 for energies, which are extrapolated from a Gaussian smearing of 0.2 eV. Each energy had a search for lower electronic states. rev-vdW-DF2's also tested for a magnet, and the other methods have spin only where it found one. Wavenumbers are with the slab held still, so by the reduced mass the stretch of a bond to one of its atoms is too low, by up to about half where that atom is much the lighter. Reactants and products are each at their lowest found, and apart, from runs that aren't among those timed here. Atoms count as bonded within 1.22 times the sum of their covalent radii plus 0.1 Å, and hollows of different stacking aren't told apart.", "search": "The learned potential PET-MAD began 18 scans and 40 guesses with the bonds half made, and refined the lowest, which it also tried at 24 other places. Another learned potential climbed from 32 copies of the lowest tops. DFT tried 4 of the lowest paths, and a lower one may exist. Moves between sites and conformers are taken to be faster than the step. One calculator jumped between all these structures, which is the likely cause of any warning on its trajectory's energy.", "known_errors": ["Against 15 barriers of small molecules on Ru, Rh, Ir and NiAl, derived from measurements (three are those of functionals that match molecular beams, one of them RPBE), the mean absolute error was 0.41 eV (46% of the mean size) in rev-vdW-DF2, 0.50 (55%) in r²SCAN+rVV10, 0.35 (39%) in optB88-vdW and 0.16 (18%) in RPBE. On average rev-vdW-DF2 put the 7 from the gas 0.56 eV (77%) too low, the 5 splittings on the surface 0.29 eV (31%) too low and the 3 recombinations 0.28 eV (22%) too high. In rev-vdW-DF2, 29 differences between them of over 0.2 eV (0.87 on average) were 58% off, and 86% had the right sign. So rev-vdW-DF2 missed our pass mark (0.2 eV and 25%, with differences under 50% off and 85% right in sign). RPBE met it. Trends between faces are barely tested. No measured case had a halogen, a precursor or a large ligand, or was on Mo or a silicide.", "A random 162 steps were searched again on PET-MAD alone, about three times as hard and from another seed. In rev-vdW-DF2 its top was over 0.1 eV lower (about 14% of a typical barrier) in 24, and that much higher in 11. Only 10 of the lower ones were converged saddles that lead to the products, and those were at most 0.5 eV lower.", "As a test of the program alone, VASP made r²SCAN+rVV10 single points on the same structures for 1099 steps of smaller fragments without spin. Its barriers differed from our DFT code's by a mean 0.004 eV (0.6% of their mean size), and by at most 0.03."], "outcome": "The top is a saddle that was converged on DFT's forces, with a negative curvature along its mode. DFT relaxations from its two sides gave the structures before and after it. Those could stop at 0.05 eV/Å, so either may be a shelf and no true minimum.", "top_above_the_reactants_eV": {"rev-vdW-DF2": 1.33, "r²SCAN+rVV10": 1.36, "optB88-vdW": 1.46, "RPBE": 1.53, "range": "0.20 eV, 14% of their mean size (0.13 eV without RPBE)"}, "reaction_energy_eV": {"rev-vdW-DF2": -0.02, "r²SCAN+rVV10": -0.1, "optB88-vdW": 0.02, "RPBE": 0.05, "range": "0.15 eV, of values near zero (0.12 eV without RPBE)", "signs": "differ, but only by RPBE's"}, "rates": {"about": "By transition-state theory, at kT/h over the highest in free energy of the top and the two sides, with no tunnelling, diffusion or count of equivalent paths. Where two fragments meet, a constant is per site, and is to be multiplied by both coverages. The adsorbate's atoms vibrate harmonically on a rigid slab, with imaginary modes and those under 50 cm⁻¹ raised to that, which understates the entropy of what is loosely bound.", "°C": [200, 300, 400], "forward": {"rev-vdW-DF2_zero_point_change_to_the_top_eV": -0.21, "rev-vdW-DF2_prefactor_over_the_top_at_300_°C_per_s": "1.4e+12", "log10_rate_constant_per_s": {"rev-vdW-DF2": [0.1, 2.2, 3.7], "r²SCAN+rVV10": [-0.2, 2.0, 3.5], "optB88-vdW": [-1.2, 1.2, 2.8], "RPBE": [-2.0, 0.5, 2.2], "range": [2.1, 1.7, 1.5], "range_without_RPBE": [1.3, 1.0, 0.9]}}, "backward": {"rev-vdW-DF2_zero_point_change_to_the_top_eV": -0.21, "rev-vdW-DF2_prefactor_over_the_top_at_300_°C_per_s": "3.2e+12", "log10_rate_constant_per_s": {"rev-vdW-DF2": [0.2, 2.4, 3.9], "r²SCAN+rVV10": [-0.9, 1.5, 3.2], "optB88-vdW": [-0.6, 1.7, 3.4], "RPBE": [-1.1, 1.3, 3.0], "range": [1.3, 1.1, 0.9], "range_without_RPBE": [1.1, 0.9, 0.7]}}}, "in_rev-vdW-DF2": {"apart": {"cyclo[C(CHCH2)CH(O)CHCHCH]*": "C to 1 Rh (×6); O to 1 Rh", "O*": "O to 4 Rh", "cyclo[C(CHCH)CH(O)CHCHCH]*": "C to 2 Rh (×2); C to 1 Rh (×4); O to 2 Rh", "OH*": "O to 2 Rh"}, "along_the_path": {"before": {"eV_against_the_top_on_the_structures_mesh": -1.0, "parting_C1–H2_Å": 1.09, "forming_H2–O16_Å": 2.32, "bonded": "C to 2 Rh (×2); C to 1 Rh (×4); O to 2 Rh (×2)"}, "top": {"eV_against_the_top_on_the_structures_mesh": 0.0, "parting_C1–H2_Å": 1.46, "forming_H2–O16_Å": 1.17, "bonded": "C to 2 Rh; H to 1 Rh; C to 1 Rh (×5); O to 2 Rh (×2)"}, "after": {"eV_against_the_top_on_the_structures_mesh": -1.07, "parting_C1–H2_Å": 2.31, "forming_H2–O16_Å": 0.98, "bonded": "C to 2 Rh; C to 1 Rh (×5); O to 2 Rh (×2)"}}, "at_the_top": {"bonds_to_the_slab_Å": {"C1–Rh(s)": [2.1, 2.19], "H3–Rh(s)": [1.85], "C4–Rh(s)": [2.26], "C6–Rh(s)": [2.05], "C7–Rh(s)": [2.24], "C9–Rh(s)": [2.22], "C11–Rh(s)": [2.15], "O15–Rh(s)": [2.03, 2.2], "O16–Rh(s)": [2.01, 2.01]}, "own_bonds_Å": {"C1–H3": 1.17, "C1–C4": 1.43, "C4–C6": 1.49, "C6–C7": 1.46, "C7–C9": 1.47, "C9–C11": 1.43, "C6–C13": 1.56, "C11–C13": 1.53, "C13–O15": 1.43, "H2–O16": 1.17}, "bader_charge_e": -1.34, "bader_charges_e": {"C1": -0.38, "C4": -0.07, "C6": -0.09, "C7": -0.12, "C9": -0.09, "C11": -0.09, "C13": 0.51, "O15": -0.93, "O16": -0.88}, "work_function_eV": {"clean": 5.37, "with_it": 4.65}, "d_band_centre_of_the_bonded_atoms_when_clean_eV": -1.69, "largest_move_of_a_slab_atom_Å": 0.16, "wavenumbers_cm-1": "1236i 108 154 186 248 289 332 338 354 358 379 393 429 465 475 480 539 578 603 682 704 738 767 784 839 891 916 954 980 1043 1054 1086 1135 1159 1186 1225 1243 1265 1280 1305 1327 1354 2223 2849 2955 2966 3042 3069", "structure_Å": "C1 0.00 0.00 1.71; H2 1.45 -0.06 1.85; H3 -0.23 1.14 1.88; C4 -0.98 -0.97 2.08; H5 -0.59 -1.85 2.61; C6 -2.47 -0.99 2.00; C7 -3.08 -2.31 1.95; H8 -2.54 -3.22 2.24; C9 -4.54 -2.20 2.07; H10 -5.16 -3.03 2.43; C11 -4.88 -0.82 2.21; H12 -5.81 -0.47 2.67; C13 -3.61 0.01 2.38; H14 -3.49 0.30 3.45; O15 -3.72 1.24 1.65; O16 2.58 0.01 1.55; Rh(s) 0.06 -1.36 0.12; Rh(s) 0.07 1.45 0.08; Rh(s) -2.58 -1.35 -0.01; Rh(s) -5.26 -1.34 0.16; Rh(s) -2.55 1.39 -0.01; Rh(s) -5.24 1.37 0.08; Rh(s) 2.81 -1.37 0.10; Rh(s) 2.81 1.39 0.12"}}, "run_times": ["a search for a fragment's poses with the learned potential PET-MAD (95 atoms): 666 s on 16 vCPUs (AMD EPYC).", "a search for a step's saddles with the learned potential PET-MAD (96 atoms): 1,466 s on 16 vCPUs (Intel Xeon).", "rev-vdW-DF2 search for a saddle and its ends in our DFT code, with the learned potential PET-MAD choosing the steps, 2 runs (96 atoms): 1,337 to 1,728 s each on 16 vCPUs (Intel Xeon).", "rev-vdW-DF2 relaxation of a slab in our DFT code (80 atoms): 67 s on 16 vCPUs (Intel Xeon).", "rev-vdW-DF2 single point on a slab in our DFT code, with a search for lower electronic states, 3 runs (80 to 96 atoms): 36 to 1,206 s each on 16 vCPUs (AMD EPYC, Intel Xeon).", "r²SCAN+rVV10 single point on a slab in our DFT code, with a search for lower electronic states, 2 runs (80 to 96 atoms): 157 to 262 s each on 16 vCPUs (AMD EPYC).", "optB88-vdW single point on a slab in our DFT code, with a search for lower electronic states, 2 runs (80 to 96 atoms): 62 to 129 s each on 16 vCPUs (AMD EPYC, Intel Xeon).", "RPBE single point on a slab in our DFT code, with a search for lower electronic states, 2 runs (80 to 96 atoms): 67 to 153 s each on 16 vCPUs (Intel Xeon).", "searches for saddles and their ends with a learned potential, and not DFT (96 atoms): 21 s on one shared H100.", "rev-vdW-DF2 force constants of an adsorbate by finite differences in our DFT code, 3 runs (96 atoms): 928 to 2,399 s each on 16 vCPUs (AMD EPYC, Intel Xeon)."]}